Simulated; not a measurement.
{"formula": "MgV2Pt9", "space_group": "P4/mmm", "property": "orbital make-up of the electronic states", "method": {"name": "r²SCAN, with Löwdin's projections of the states", "program": "our DFT code", "known_error": "In our tests on 61 crystals, our DFT code and VASP agreed within 0.05 eV on a centre and 1 point on a share nine times in ten, but another choice of orbitals often changes a share by 10 to 60% of itself, and typically moves a centre by 0.1 eV, or by 0.3 for an early metal's d and 0.7 for a metal's p."}, "notes": ["Our DFT code projects the states on free atoms' orbitals, made orthogonal by Löwdin's method, and our own script averages over energy, so counts and shares are approximate.", "A shell's centre is the mean energy of the middle 80% of its filled states, over all its element's atoms, and its marks are the means around their 10% and 90% points. Its count includes its share of the bonds, so a formally empty shell has one too.", "Energies are from the Fermi level, and states are counted down to −12 eV, or −17 for V 3d. A shell may have gaps between its marks, so its centre is a mean and needn't be a level. Weight in a distant band can pull a mark far out, and the centre too.", "Densities of states are of both spins, and are converged to about 5%, except beside narrow peaks and in dips. Those at the Fermi level are averaged over about 0.1 eV, so beside a steep edge they take in its tail.", "The rest of the states lies in shells that aren't named, such as most elements' outer s, or in no orbital, as between the atoms. Most metals' empty p shells aren't projected on, so their neighbours' counts and shares take in part of that weight.", "These states are calculated without spin–orbit coupling, which would split Pt 5d.", "The remaining notes are on the crystal's structure and ground state.", "r²SCAN can give a metal moments that are too large, or that the real one lacks, and can choose the wrong order."], "structure": {"cell": {"a": 3.895, "c": 11.767}, "sites": [["Mg", "1a", 0, 0, 0], ["V", "2g", 0, 0, 0.3292], ["Pt", "1c", 0.5, 0.5, 0], ["Pt", "2e", 0, 0.5, 0.5], ["Pt", "2h", 0.5, 0.5, 0.3354], ["Pt", "4i", 0, 0.5, 0.1718]], "relaxed_in": "r²SCAN", "starting_structure": "a calculated one from the Alexandria database"}, "values": {"filled_shells": {"V 3d": {"electrons_per_atom": 3.7, "centre_eV": -2.35, "lower_mark_eV": -5.8, "upper_mark_eV": -0.3}, "Pt 5d": {"electrons_per_atom": 9.0, "centre_eV": -3.73, "lower_mark_eV": -6.1, "upper_mark_eV": -1.2}}, "states_at_the_fermi_level_per_eV_per_atom": 0.71, "mean_states_per_eV_per_atom_in_ranges_from_the_fermi_level": {"−1.5 to 0 eV": 0.82, "−0.3 to 0 eV": 0.89, "0 to 0.3 eV": 0.58, "0 to 1.5 eV": 0.68}, "shares_at_the_fermi_level_percent": {"Pt 5d": 75, "V 3d": 20, "the rest": 5}, "states_at_the_fermi_level_per_eV_per_atom_of_its_element": {"V 3d": 0.84, "Pt 5d": 0.7}}, "ground_state": {"method": "r²SCAN", "program": "our DFT code", "energy_above_hull_meV_per_atom": 0, "magnetic_order": "antiferromagnetic"}, "notes_on_the_results": {"notes": ["Within 1.5 eV of the Fermi level the density of states, per eV and atom and averaged over about 0.1 eV, is highest (1.15) at +0.80 eV. It stays above half of that from +0.23 to +0.97 eV. Within 1.5 eV of the Fermi level it is lowest (0.42) at +1.10 eV."]}, "run_times": {"this_property": ["Our DFT code, r²SCAN single point with density of states (12 atoms, 243 k-points, 1,734-point k-mesh for the density of states, spin-polarised): 68 s on 16 vCPUs (AMD EPYC)."]}}